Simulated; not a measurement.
{"formula": "Fe(SeO3)F", "space_group": "P2_1/c", "property": "surface energy and band edges", "of": {"face": "(0 1 0)", "termination": "F (out of O2F), with half a plane of Fe at 1.61 Å, Se at 2.18 Å, O at 2.28 Å, O2F at 2.58 Å, 2 O (out of O2F) at 3.29 Å and O at 3.58 Å beneath it as cut"}, "method": {"name": "r²SCAN+U (U = 2.5 eV on Fe) on a slab, with HSE06 for the band edges that are marked so", "program": "dft", "known_error": "Magnets with a gap are untested, and on ten faces of other crystals ionisation energies were on average 0.8 eV too low in r²SCAN and 0.4 eV off in HSE06, and up to 1.7 and 1.1 too low. No slab in those tests had a U."}, "notes": ["The slab was started in the crystal's magnetic order, and no other was tried at the face.", "The band edges are the crystal's own, and leave out the face's states in the gap.", "The moments are sizes, for each element's outermost atoms, however deep those lie. Each is within a sphere whose radius is about 0.4 of its atom's shortest bond, so a change in that bond at the face changes the value by that alone.", "The cut isn't flat, but goes round some atoms.", "The cut breaks 6.7 Fe–F (2.02 Å) and 3.3 Fe–O (1.95 Å) bonds per nm², for the two new faces together.", "With a U, the d or f electrons at a face may have several states, and no other was sought.", "The slab is bare and stoichiometric. A learned potential (PET-OMat) chose its cut and starting positions, from which r²SCAN+U relaxed it, with its middle held. A reconstruction may have been missed.", "The remaining notes are on the crystal's structure and ground state.", "In our tests on oxides, the gap in r²SCAN with a U missed measured ones by 0.5 eV on average, and was about as often too wide as too narrow.", "r²SCAN+U can choose the wrong magnetic order, or give one to a crystal that really has none."], "caution": "Some of these results are doubtful; see the notes after them.", "values": {"surface_energy_J_per_m2": 0.69, "ionisation_energy_eV": 8.51, "electron_affinity_eV": 5.75, "ionisation_energy_hse06_eV": 9.21, "electron_affinity_hse06_eV": 5.46, "gap_at_face_eV": 2.5, "filled_surface_states_above_valence_top_eV": 0.26, "tensile_surface_stress_averaged_over_directions_N_per_m": -0.4, "outer_atoms_move_out_from_slab_middle_A": {"F": -0.22}, "moment_within_spheres_of_topmost_atoms_μB": {"Fe": 3.71}, "their_moment_within_spheres_in_the_crystal_μB": {"Fe": 4.0}}, "structure": {"cell": {"a": 5.009, "b": 5.191, "c": 12.386, "beta": 105.5}, "sites": [["Fe", "4e", 0.1179, 0.2456, 0.0727], ["Se", "4e", 0.3184, 0.1437, 0.335], ["O", "4e", 0.0897, 0.0774, 0.21], ["O", "4e", 0.1127, 0.0612, 0.4243], ["O", "4e", 0.4823, 0.1255, 0.6522], ["F", "4e", 0.2371, 0.5644, 0.5075]], "relaxed_in": "r²SCAN+U (U = 2.5 eV on Fe)", "starting_structure": "a measured one from the Crystallography Open Database", "slab": {"atoms": 144, "thickness_A": 15.6, "surface_cell": {"a": 10.02, "b": 12.39, "gamma": 74.5}}}, "ground_state": {"method": "r²SCAN+U", "program": "dft", "energy_above_hull_meV_per_atom": 0, "magnetic_order": "antiferromagnetic"}, "notes_on_the_results": {"notes": ["Relaxing moves F atoms by up to 1.5 Å, so the values are of a face that has rearranged, and may no longer end as it was cut."]}, "run_times": {"this_property": ["The learned potential PET-OMat, first guess at the structure, which DFT may not use (48 atoms): 15 s on 4 vCPUs (AMD EPYC).", "The learned potential PET-OMat, screening and relaxations of candidate slabs, 4 runs: from 3.1 min (at most 96 atoms, 1 face) to 21 min (at most 200 atoms, 8 faces) on 16 vCPUs, summing to 39 min.", "r²SCAN+U relaxation in a fixed cell, 8 runs (spin-polarised, cell with vacuum): from 62 s (48 atoms, 8 k-points, 6 steps) to 6.2 min (144 atoms, 4 k-points, 8 steps) on 16 vCPUs (AMD EPYC), summing to 29 min.", "r²SCAN+U single point, 15 runs (spin-polarised): from 16 s (48 atoms, 20 k-points) to 3.3 min (144 atoms, 8 k-points, cell with vacuum) on 16 vCPUs (AMD EPYC), summing to 18 min.", "r²SCAN+U single point with band energies, 5 runs (spin-polarised): from 13 s (48 atoms, 12 k-points, bands at 1 k-point) to 8.2 min (144 atoms, 8 k-points, bands at 18 k-points, cell with vacuum) on 16 vCPUs (AMD EPYC), summing to 28 min.", "HSE06 single point with band energies (48 atoms, 12 k-points, bands at 3 k-points, spin-polarised): 74 s on 32 vCPUs (AMD EPYC).", "HSE06 single point, 4 runs (spin-polarised, cell with vacuum): from 3.0 min (96 atoms, 2 k-points) to 5.3 min (96 atoms, 3 k-points) on 16 vCPUs (AMD EPYC), summing to 16 min.", "Together these used 35 vCPU-hours.", "These runs were for 4 cuts of its faces together."]}}